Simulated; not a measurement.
{"formula": "Ca(NH2)2", "space_group": "P2_1/c", "property": "Seebeck coefficient against doping and temperature", "of": {"carriers": "holes"}, "method": {"name": "Boltzmann equation at a constant relaxation time, on HSE06's bands with spin–orbit coupling, as our own script fitted them to its levels and r²SCAN's", "program": "The DFT code and BoltzTraP2 26.3.1", "known_error": "In our only tests with gaps over 1 eV in r²SCAN, on three oxides and TiCoSb, whose gaps reach 2.2 eV, it fell short of all 14 measured coefficients, typically by a third."}, "notes": ["BoltzTraP2 interpolated the bands from 476 k-points that symmetry leaves distinct, and misses further points near the edges by about 2 meV.", "Each mass is that of one parabolic band with as many holes and the same conductivity or Seebeck coefficient.", "The values without an axis are for grains of all orientations side by side. In so low a symmetry the axes are the conductivity's principal ones, which are found anew at each doping and temperature.", "While one sign of carrier conducts, the coefficient depends on how the relaxation time changes with energy, and not on its length. The second set of values has scattering in proportion to the density of states, which in doped crystals missed measurements by more, nearly always falling short, and sometimes had the wrong sign.", "Doping only moves the Fermi level in the static crystal's bands, which is crude at 10²¹ per cm³. Phonon drag and polarons are left out, and whether the crystal can be so doped or so heated isn't calculated.", "The remaining notes are on the crystal's structure and ground state.", "The gap in r²SCAN is typically 20 to 30% too narrow, by our tests."], "caution": "Some of these results are doubtful; see the notes after them.", "values": {"net_doping_per_cm3": [1e+18, 1e+19, 1e+20, 1e+21], "seebeck_coefficient_microvolt_per_K": {"300 K": [684, 487, 293, 132], "600 K": [782, 584, 387, 197], "900 K": [818, 620, 422, 225]}, "seebeck_coefficient_with_scattering_by_density_of_states_microvolt_per_K": {"300 K": [608, 411, 219, 70], "600 K": [723, 525, 330, 157], "900 K": [787, 589, 392, 206]}, "seebeck_coefficient_by_axis_microvolt_per_K": {"best conducting": {"300 K": [686, 488, 295, 134], "600 K": [786, 587, 390, 204], "900 K": [824, 626, 427, 230]}, "second": {"300 K": [691, 493, 300, 139], "600 K": [790, 592, 395, 201], "900 K": [821, 623, 425, 228]}, "third": {"300 K": [660, 462, 268, 94], "600 K": [733, 535, 337, 143], "900 K": [768, 570, 372, 174]}}, "conductivity_over_relaxation_time_1e18_per_ohm_m_s": {"300 K": [0.017, 0.17, 1.7, 16], "600 K": [0.015, 0.14, 1.4, 14], "900 K": [0.013, 0.13, 1.3, 12]}, "conductivity_over_relaxation_time_by_axis_1e18_per_ohm_m_s": {"best conducting": {"300 K": [0.023, 0.23, 2.2, 21], "600 K": [0.02, 0.2, 2.0, 19], "900 K": [0.018, 0.18, 1.8, 17]}, "second": {"300 K": [0.022, 0.22, 2.1, 21], "600 K": [0.02, 0.2, 1.9, 19], "900 K": [0.017, 0.17, 1.7, 17]}, "third": {"300 K": [0.0069, 0.069, 0.67, 5.2], "600 K": [0.0043, 0.043, 0.42, 3.5], "900 K": [0.003, 0.03, 0.29, 2.5]}}, "fermi_level_below_the_valence_band_top_eV": {"300 K": [-0.14, -0.08, -0.02, 0.07], "600 K": [-0.34, -0.22, -0.1, 0.03], "900 K": [-0.57, -0.39, -0.21, -0.01]}, "conductivity_mass_in_electron_masses": {"300 K": [1.7, 1.7, 1.7, 1.8], "600 K": [1.9, 1.9, 2.0, 2.1], "900 K": [2.2, 2.2, 2.2, 2.3]}, "seebeck_mass_in_electron_masses": {"300 K": [4.4, 4.4, 4.5, 5.1], "600 K": [4.7, 4.7, 4.7, 4.7], "900 K": [4.1, 4.1, 4.1, 4.0]}, "highest_power_factor_over_relaxation_time_1e10_W_per_m_K2_s": {"300 K": 27, "600 K": 53, "900 K": 61}, "doping_at_that_power_factor_per_cm3": {"300 K": 1e+21, "600 K": 1e+21, "900 K": 1e+21}, "seebeck_coefficient_at_that_power_factor_microvolt_per_K": {"300 K": 132, "600 K": 197, "900 K": 225}, "gap_of_these_bands_eV": 4.19}, "structure": {"cell": {"a": 6.344, "b": 7.196, "c": 6.263, "beta": 110.01}, "sites": [["Ca", "4e", 0.2501, 0.122, 0.0024], ["N", "4e", 0.0045, 0.643, 0.2778], ["N", "4e", 0.4729, 0.1144, 0.7512], ["H", "4e", 0.0396, 0.5922, 0.1415], ["H", "4e", 0.1266, 0.7407, 0.3429], ["H", "4e", 0.3909, 0.6838, 0.7603], ["H", "4e", 0.4279, 0.0275, 0.6139]], "relaxed_in": "r²SCAN", "starting_structure": "a calculated one from the Materials Project"}, "ground_state": {"method": "r²SCAN", "program": "dft", "energy_above_hull_meV_per_atom": 0, "magnetic_order": "none"}, "notes_on_the_results": {"notes": ["The bands are r²SCAN's, corrected by a fit to HSE06's own levels at 40 k-points. Near the edges the fit misses a point that is left out of it by about 1 meV, on average.", "The bands have a gap of 4.19 eV, against a gap of 3.21 eV in r²SCAN with spin–orbit coupling.", "Within 0.3 eV of their top, the valence bands have maxima at the zone-boundary point k = (0.5, 0, −0.5) (one valley, shared by 2 bands). Here k is in the reciprocal axes of the conventional cell. Valleys with a barrier of under 15 meV between them count as one.", "The highest power factor is sought among the dopings of 10¹⁷ to 10²¹ per cm³ that give the coefficient the carriers' own sign, and leave the Fermi level within 0.5 eV of the gap. At 300, 600 and 900 K it is still rising at one of those limits."]}, "run_times": {"this_property": ["r²SCAN+SOC single point with band energies, 7 runs (28 atoms, 40 k-points): from 15 s (bands at 5 k-points) to 75 s (bands at 142 k-points) on 16 vCPUs (Intel Xeon), summing to 5.0 min.", "Gaussian-process model of a hybrid's correction to the bands, 3 runs: 2 to 4 s each on 4 vCPUs (AMD EPYC), summing to 9 s.", "HSE06+SOC single point with band energies, 2 runs (28 atoms, 20 k-points, light settings): 2.0 min (bands at 13 k-points) and 3.5 min (bands at 18 k-points) on 16 vCPUs (Intel Xeon).", "BoltzTraP2, band interpolation and Boltzmann transport (28 atoms, 9 bands, 476 irreducible k-points): 5 s on 4 vCPUs (AMD EPYC).", "BoltzTraP2, band interpolation and search for valleys (28 atoms, 9 bands, 476 irreducible k-points): 3 s on 4 vCPUs (AMD EPYC).", "Together these used 2.8 vCPU-hours."]}}